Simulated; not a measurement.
{"formula": "SrV2O4", "space_group": "Pmmn", "property": "band gap and magnetic moments under pressure", "method": {"name": "r²SCAN+U (U = 1 eV on V), from cells of slightly less and more volume with the shape and atoms relaxed, at 0 K", "program": "dft", "known_error": "In our tests of r²SCAN on nine mostly stiff crystals without moments, the gap's dE/d ln V was on average 1.0 eV from the measured one and its dE/dP 7 meV per GPa, though a soft crystal's error per GPa can be many times that, and those tests say nothing of a magnet's slopes."}, "notes": ["The remaining notes are on the crystal's structure and ground state.", "In our tests on oxides, the gap in r²SCAN with a U missed measured ones by 0.5 eV on average, and was about as often too wide as too narrow.", "r²SCAN+U can choose the wrong magnetic order, or give one to a crystal that really has none."], "caution": "Some of these results are doubtful; see the notes after them.", "values": {"gap_slope_with_pressure_meV_per_GPa": -8.1, "gap_slope_with_log_volume_eV": 1.03, "least_direct_gap_slope_with_log_volume_eV": 0.99, "log_moment_slope_with_log_volume": 0.27, "hydrostatic_bulk_modulus_GPa": 126}, "structure": {"origin_choice": 2, "cell": {"a": 5.91, "b": 11.706, "c": 5.219}, "sites": [["Sr", "2a", 0.25, 0.25, 0.1499], ["Sr", "2b", 0.25, 0.75, 0.4486], ["V", "4c", 0, 0, 0], ["V", "4e", 0.25, 0.0075, 0.5067], ["O", "4e", 0.25, 0.0929, 0.8407], ["O", "4e", 0.25, 0.5843, 0.1692], ["O", "8g", 0.0022, 0.5967, 0.6581]], "relaxed_in": "r²SCAN+U (U = 1 eV on V)", "starting_structure": "a guess, made by putting other elements into another crystal's structure, and relaxing or resizing it with learned potentials"}, "ground_state": {"method": "r²SCAN+U", "program": "dft", "energy_above_hull_meV_per_atom": 0, "band_gap_eV": 1.14, "magnetic_order": "antiferromagnetic"}, "notes_on_the_results": {"notes": ["With 2% less and more volume (steps of 0.02 in ln V), and the shape and atoms relaxed, in the same magnetic order, the pressure changes by +2.63 and −2.43 GPa, which is a bulk modulus of 126 GPa. Each 1% of volume changes a by 0.33%, b by 0.32% and c by 0.35%.", "The r²SCAN+U gap changes by −21 meV when squeezed and by +21 meV when stretched, so dE/d ln V is 1.03 eV and dE/dP is −8.1 meV per GPa.", "The least direct gap changes by −20 meV when squeezed and by +20 meV when stretched, so its dE/d ln V is 0.99 eV and its dE/dP is −7.8 meV per GPa.", "The integral of the spin density's size, which is 0.57 μB per atom, changes by −0.54% when squeezed and by +0.52% when stretched, so d ln m/d ln V is 0.27.", "A slope of under 1 eV in the volume is within the method's error, so even its sign is unsure."]}, "run_times": {"this_property": ["r²SCAN+U relaxation in a fixed cell, 6 runs (28 atoms, 120 k-points, spin-polarised): from 34 s (1 step) to 1.8 min (4 steps) on 16 vCPUs (AMD EPYC), summing to 7.0 min.", "r²SCAN+U single point with band energies, 3 runs (28 atoms, 120 k-points, spin-polarised): from 36 s (bands at 29 k-points) to 60 s (bands at 47 k-points) on 16 vCPUs (AMD EPYC), summing to 2.3 min.", "Together these used 2.5 vCPU-hours."]}}